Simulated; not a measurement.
{"formula": "SrRhAl3", "space_group": "P4/nmm", "property": "Bader charges", "method": {"name": "r²SCAN, with Bader's analysis of the density", "program": "our DFT code", "known_error": "In our tests on over 100 crystals, our DFT code's and VASP's mean charges of an element differed by 0.01 e in the median, and by about 0.3 e at most, in perchlorates, where our DFT code's match a calculation with all the electrons."}, "notes": ["Sites are numbered by element in the order of the structure's list, and are given only where an element's atoms differ by 0.05 e or more.", "A Bader charge is not an oxidation state: in a salt it's usually smaller, and in an alloy it also counts how the atoms share the space.", "Our own script averages the atoms' charges, and gives any maximum of the density on a bond between two like atoms of a non-metal or metalloid to those atoms.", "Electrons between the atoms, as in an electride, count as an atom's unless the density has a maximum there."], "structure": {"origin_choice": 2, "cell": {"a": 4.378, "c": 10.812}, "sites": [["Sr", "2c", 0.25, 0.25, 0.1316], ["Rh", "2c", 0.25, 0.25, 0.5028], ["Al", "2c", 0.25, 0.25, 0.7779], ["Al", "4f", 0.75, 0.25, 0.3702]], "relaxed_in": "r²SCAN", "starting_structure": "a calculated one from the Alexandria database"}, "values": {"mean_charges_e": {"Sr": 1.24, "Rh": -2.46, "Al": 0.41}, "charges_of_unlike_sites_e": {"Al1": -0.83, "Al2": 1.03}, "mean_basin_volumes_Å3": {"Sr": 22.5, "Rh": 25.1, "Al": 18.7}}, "ground_state": {"method": "r²SCAN", "program": "our DFT code", "energy_above_hull_meV_per_atom": 70, "magnetic_order": "none"}, "run_times": {"this_property": ["Our DFT code, r²SCAN single point with Bader charges (10 atoms, 432 k-points): 31 s on 4 vCPUs (AMD EPYC)."]}}